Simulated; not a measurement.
{"formula": "AgPSe4", "space_group": "C2/c", "property": "one free layer's structure and bands, and the energy to peel it off the crystal", "method": {"name": "r²SCAN+rVV10, with HSE06 for the gap that is marked so", "program": "dft", "known_error": "In our tests its exfoliation energies lay within the wide scatter of measurements for three crystals and 35% under the one measurement for a fourth, the gaps of 11 monolayers were on average a fifth narrower than tunnelling spectra give on a substrate (which itself narrows them), and the ionisation energies of three dichalcogenides were within 0.15 eV of the usual values on a substrate, so that with the narrow gaps their affinities came out 0.4 to 0.6 eV too large, while wide-gap BN's ionisation energy was 1.5 eV too small. Those tests were all without HSE06."}, "notes": ["The layer's values leave out spin–orbit coupling.", "The shortest contact between the crystal's layers is Se–Se.", "The layer was relaxed with about 14 Å of vacuum between its images, keeping its symmetry, and wasn't tested for distortions or unstable vibrations. Its cell is converged to about 0.3% by its stress, with any steps made between relaxations in fixed cells.", "The space group and the ground state are the bulk crystal's, as are the sizes of the errors in the later notes, though their warnings about the method hold for the layer too.", "The remaining notes are on the crystal's structure and ground state.", "r²SCAN+rVV10 puts Cu's and Ag's filled d levels too high, so such a compound's gap is typically 0.6 to 1.1 eV too narrow, and can close."], "caution": "Some of these results are doubtful; see the notes after them.", "values": {"exfoliation_energy_meV_per_Å2": 13.8, "exfoliation_energy_meV_per_atom": 43, "exfoliation_energy_from_a_better_stacking_meV_per_Å2": 15.3, "layer_band_gap_eV": 0.99, "layer_gap_is_direct": true, "layer_valence_top_at": "Γ", "layer_conduction_bottom_at": "Γ", "layer_band_gap_hse06_eV": 1.66, "layer_ionisation_energy_eV": 5.8, "layer_electron_affinity_eV": 4.81, "layer_magnetic_order": "none", "layer_thickness_between_outermost_nuclei_Å": 6.32, "layer_strain_when_freed_percent": 0.0, "layer_spacing_in_the_crystal_Å": 8.8, "shortest_contact_between_layers_Å": 3.66}, "structure": {"free_layer": {"layer_group_in_its_standard_setting": "p112/a", "cell": {"a": 5.773, "b": 6.915, "gamma": 109.69}, "columns": ["element", "x", "y", "height_Å"], "atoms": [["Ag", 0.0, 0.25, -1.423], ["Ag", 0.0, 0.75, 1.423], ["P", 0.5, 0.75, -2.085], ["P", 0.5, 0.25, 2.085], ["Se", 0.1954, 0.5486, -3.158], ["Se", 0.8046, 0.9514, -3.158], ["Se", 0.3235, 0.9259, -0.684], ["Se", 0.6765, 0.5741, -0.684], ["Se", 0.3235, 0.4259, 0.684], ["Se", 0.6765, 0.0741, 0.684], ["Se", 0.1954, 0.0486, 3.158], ["Se", 0.8046, 0.4514, 3.158]], "relaxed_in": "r²SCAN+rVV10"}, "bulk_crystal": {"cell": {"a": 7.365, "b": 17.602, "c": 5.773, "beta": 117.87}, "sites": [["Ag", "4e", 0, 0.1703, 0.25], ["P", "4e", 0, 0.6317, 0.25], ["Se", "8f", 0.1766, 0.2889, 0.1037], ["Se", "8f", 0.2039, 0.4288, 0.6475]], "relaxed_in": "r²SCAN+rVV10", "starting_structure": "a calculated one from the Alexandria database"}}, "ground_state": {"method": "r²SCAN+rVV10", "program": "dft", "energy_above_hull_meV_per_atom": 99, "magnetic_order": "none"}, "notes_on_the_results": {"notes": ["By an estimate from runs of rigid layers, the crystal would gain 1.5 meV/Å² by sliding its layers to another stacking.", "Where the edges lie is less sure than the gap, since other valleys may come close.", "In HSE06, by the DFT code, at the same positions and without spin–orbit coupling, the layer's gap is 1.66 eV, direct or nearly so. The crystal's gap in HSE06 is 1.15 eV."]}, "run_times": {"this_property": ["r²SCAN+rVV10 single point, 6 runs (12 atoms, 150 k-points): 9 to 31 s each on 16 vCPUs, summing to 90 s.", "r²SCAN+rVV10 single point, 2 runs (12 atoms, 30 k-points, cell with vacuum): 17 to 22 s each on 4 vCPUs.", "r²SCAN+rVV10 relaxation in a fixed cell, 4 runs (12 atoms, 30 k-points, cell with vacuum): from 10 s (7 steps) to 25 s (5 steps) on 16 vCPUs, summing to 72 s.", "r²SCAN+rVV10 single point with band energies, 2 runs (12 atoms, 30 k-points, cell with vacuum): 7 s (bands at 10 k-points) and 19 s (bands at 79 k-points) on 16 vCPUs (AMD EPYC).", "HSE06 single point with band energies (12 atoms, 12 k-points, bands at 4 k-points, cell with vacuum): 24 s on 32 vCPUs (Intel Xeon).", "HSE06 single point with band energies (12 atoms, 48 k-points, bands at 1 k-point): 17 s on 16 vCPUs (AMD EPYC).", "Together these used 70 vCPU-minutes."]}}